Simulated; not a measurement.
{"formula": "AgCuAl2O4", "space_group": "P-6m2", "property": "point defect", "of": {"defect": "Al on Cu's site"}, "method": {"name": "DD-RSH-CAM supercell at one k-point, with the atoms held where r²SCAN left them after a search in PBEsol, and corrected for its size", "program": "VASP 6.6.1, with our DFT code for the band gap and the permittivities, and pydefect 0.10.1 for the correction", "known_error": "This sort of defect wasn't checked systematically, but donors' levels deeper than 0.1 eV were 0.4 eV from measured ones on average, and anion vacancies' 0.2 eV."}, "notes": ["Charges from +2 to 0 were calculated, in a supercell of 96 atoms whose images lie 9.9 Å apart. There, at one mean-value k-point, away from Γ, VASP relaxed six defect structures with PBEsol, and then, with r²SCAN, the best at each charge that the defect held. A relaxation stops, often at its first step in the second functional, once it is predicted to gain under 4 meV more in the first or 8 meV in the second, and that gain is counted. One that runs out of steps may have up to 50 meV left. The size correction (after Kumagai and Oba) uses a static permittivity of 7.4 to 10.7 by axis.", "Only the nearest neighbours are listed, so longer bonds may be left out.", "The remaining notes are on the crystal's structure and ground state.", "r²SCAN binds monovalent Cu in oxides too weakly against divalent Cu and the metal, by about 0.1 eV for each Cu atom in our test against measurement. So it makes Cu₂O unstable against CuO and Cu, though the real one is stable.", "r²SCAN puts Cu's and Ag's filled d levels too high, so such a compound's gap is typically 0.8 to 1.5 eV too narrow, and can close."], "caution": "Some of these results are doubtful; see the notes after them.", "structure": {"cell": {"a": 2.864, "c": 11.775}, "sites": [["Ag", "1a", 0, 0, 0], ["Cu", "1d", "1/3", "2/3", 0.5], ["Al", "2i", "2/3", "1/3", 0.2606], ["O", "2g", 0, 0, 0.1794], ["O", "2h", "1/3", "2/3", 0.3421]], "relaxed_in": "r²SCAN", "starting_structure": "a calculated one from the Open Quantum Materials Database"}, "values": {"host_band_gap_eV": 3.11, "stable_charges": [2, 1, 0], "further_charges_may_be_stable": true, "transition_levels": [{"charges": "+2/+1", "above_valence_band_eV": 1.26, "below_conduction_band_eV": 1.85}, {"charges": "+1/0", "above_valence_band_eV": 2.39, "below_conduction_band_eV": 0.71}]}, "ground_state": {"method": "r²SCAN", "program": "our DFT code", "energy_above_hull_meV_per_atom": 27, "magnetic_order": "none"}, "notes_on_the_results": {"notes": ["VASP then ran DD-RSH-CAM on three of the defect's structures and on the perfect cell, with the atoms held. Those are the states that were stable in r²SCAN or might become so, and the hybrid hasn't tested any other charge. The valence-band top is the perfect cell's highest level, moved by r²SCAN's step from its k-point to the true top, and the gap of 3.1 eV is DD-RSH-CAM's by our DFT code. DD-RSH-CAM's share of exact exchange falls from 100% at short range to 19% at long range, which is the inverse of the crystal's electronic permittivity, and is half way between at 0.3 Å. In our tests DD-RSH-CAM gives Cu₂O its measured gap, but makes those of CuCl, CuBr and CuI 0.5 to 0.8 eV too wide.", "As the Fermi level rises through the gap, the defect's charge goes from +2 to +1, then 0. (+2/+1) lies 1.26 eV above the valence-band top and 1.85 eV below the conduction-band bottom. (+1/0) lies 2.39 eV above the valence-band top and 0.71 eV below the conduction-band bottom. No negative state was found to be stable in the gap.", "Counting from the valence-band top, the study from r²SCAN's energies, in HSE06's gap of 2.3 eV, has (+2/+1) at 1.08 eV; (+1/0) at 1.76 eV. That puts (+2/+1) 1.26 eV and (+1/0) 0.58 eV below HSE06's conduction-band bottom.", "At a charge of +2, it has 2 O at 1.76 Å, where Cu had 2 O at 1.86 Å. At a charge of +1, with one unpaired electron and 72% of the atoms' spin on six Cu, it has 2 O at 1.82 Å, where Cu had 2 O at 1.86 Å. At a charge of 0, it has 2 O at 1.87 Å, where Cu had 2 O at 1.86 Å.", "At a charge of +2, DD-RSH-CAM leaves a force of 0.7 eV/Å, net of any in the perfect cell, on an atom, so that state might gain up to some tenths of an eV by relaxing.", "No run was made at a negative charge, since the search stops where PBEsol shows no level of the defect's own for more electrons, so such a state isn't ruled out."]}, "run_times": {"this_property": ["Our DFT code, r²SCAN DFPT permittivity and Born charges with their ground state (8 atoms, 300 k-points, further k-points of its own for the field's response): 16 s on 4 vCPUs (AMD EPYC).", "Our DFT code, RPA@r²SCAN dielectric matrix at one q-point with its ground state (8 atoms, 9 k-points, 751 empty bands, 150 eV screening cutoff): 13 s on 4 vCPUs (AMD EPYC).", "Our DFT code, DD-RSH-CAM single point (8 atoms, 300 k-points): 30 s on 16 vCPUs (AMD EPYC).", "Our DFT code, DD-RSH-CAM's screened stand-in single point with band energies (8 atoms, 300 k-points, bands at 4 k-points): 66 s on 16 vCPUs (AMD EPYC).", "Our DFT code, r²SCAN single point (8 atoms, 128 k-points): 7 s on 4 vCPUs (AMD EPYC).", "Our DFT code, HSE06 single point with band energies (8 atoms, 300 k-points, bands at 4 k-points): 55 s on 16 vCPUs (AMD EPYC).", "Our DFT code, r²SCAN single point with band energies (8 atoms, 300 k-points, bands at 4 k-points): 6 s on 4 vCPUs (AMD EPYC).", "Our DFT code, r²SCAN DFPT Γ-point phonons, permittivity and Born charges with their ground state (8 atoms, 300 k-points, further k-points of its own for the field's response): 18 s on 16 vCPUs (AMD EPYC).", "pydefect, finite-size charge corrections, 7 runs: 2 to 3 s each on 4 vCPUs (AMD EPYC), summing to 18 s.", "Its runs, timed or not, include those on the perfect crystal, and the semilocal search for the defect's structures."]}}